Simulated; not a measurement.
{"material": "amorphous SiO₂/largely crystalline HfO₂ with an oxide layer of 50% Nd and 50% Sc, at 3.6×10¹⁴ cations/cm²", "family": "thinner and thicker dipole layers between amorphous silica and largely crystalline hafnia", "design": {"dopant": "Sc", "codopant": "Nd", "share": 50, "cations": 4}, "added_cations_1e14_per_cm2": {"Nd": 1.81, "Sc": 1.81}, "method": "Learned potentials made this structure. NEP89 quenched the two films, and PET-MAD relaxed them, and then, with every mass set to 25 u, melted the middle of the stack at 5000 K, held it at 3200 K for 4.5 ps, cooled it to 1400 K in 9 ps and then to 100 K, and relaxed it. r²SCAN in our DFT code at 500 eV (PAW, Γ point, dipole correction) then relaxed it for up to 12 steps, towards 0.12 eV/Å. Atoms tagged 0 stayed where the potentials put them, and those tagged 2 moved as one body. The undoped stacks' and crystalline oxides' values were calculated beforehand in our DFT code, with the same PAW files. A threshold shift is the vacuum step of a blank, which is the same stack with a layer of HfO₂, less this stack's. The learned potential is poor for open 4f shells, so it melted La in place of Nd, and only the DFT relaxation tells the two apart. There Nd is trivalent, with its 4f electrons held in the core, so their levels are left out of the gap. The blank's layer has as many cations as this one. What HSE06 adds to the blank is taken from a blank with eight. No cell was tested for whether bonds still join the silica to the hafnia.", "check_against_measurements": "At this dose the method failed its check. With La, Al and Y, mean shifts from the blank were 0.165 V off, where predicting no shift gives 0.166, though the three came out in the measured order. From the stack with no layer, which wasn't the check's zero, they were 0.05 V off. The measured values were interpolated or scaled from other doses, and the other elements and quantities are unchecked at this one. No measured shift was compared for Nd. Measured with Sc alone, in other stacks: −0.05 V for a whole film of its oxide, with fixed charge taken out (Adachi et al., ECS Transactions 11(4), 157, 2007).", "limits": "There is no silicon channel, gate metal or fixed charge, and the layer was put at the interface by hand. The potentials have no explicit long-range electrostatics. PET-MAD's energies favour large dipoles more than r²SCAN's do, so it probably exaggerates differences between layers. The slab's free faces can set its gap. The melt's height is fixed by an assumed volume for each oxide, which the added thickness mostly repeats.", "note": "This is one small glass. Its step scatters from glass to glass by 0.6 to 1.2 V, depending on the layer, so only the mean of many is a prediction. A state's shares are as our DFT code divides it among the atoms, and another division would give other shares.", "caution": "Some of these results are doubtful; see the notes after them.", "zero_of_the_shifts": "The blank only adds HfO₂ to HfO₂, which should shift nothing, yet its vacuum step lies 0.21 ± 0.05 V from that of the stack with no layer, for an unknown cause. So the zero of these shifts is unsure by about that much, and those from the blank were mostly more negative than the measured ones.", "threshold_shift_of_all_cells_V": {"mean": -0.239, "standard_error": 0.07, "cells": 127, "mean_from_the_stack_with_no_layer": -0.028}, "r2SCAN": {"vacuum_step_hafnia_less_silica_eV": -1.533, "slab_gap_eV": 4.033, "highest_filled_state_shares": {"O": 0.94, "Si": 0.01, "Hf": 0.02, "Nd": 0.0, "Sc": 0.02}, "lowest_empty_state_shares": {"O": 0.4, "Si": 0.0, "Hf": 0.6, "Nd": 0.0, "Sc": 0.0}, "threshold_shift_V": -0.08, "largest_force_left_eV_per_angstrom": 0.682, "dopants": {"Nd": {"effective_coordination_number": 4.47, "oxygen_bond_angstrom": 2.299, "share_of_its_oxygens_on_Si": 0.44, "share_of_its_oxygens_on_Hf": 0.78}, "Sc": {"effective_coordination_number": 4.48, "oxygen_bond_angstrom": 2.037, "share_of_its_oxygens_on_Si": 0.5, "share_of_its_oxygens_on_Hf": 0.6}}, "Si_O_Si_bridges": 43, "oxygens_on_one_Si": 10, "O_O_bonds": 0}, "structure_from_the_learned_potentials": {"cell_angstrom": [10.5, 10.5, 28.0], "elements": "O O O O O O Si O O O O Si O Si O O O O O O Si Si O O O Si O O Si Si O O Si O O O Si Si O O O Si O Si O Si O O O O O Si Si Si O O Si Si O Si O Si O Si O O O Si O O O Si O Hf Hf O O Hf O Hf Hf O O Hf O O Hf O O O O O Hf Hf Hf O O O O O O Hf O Hf O O O Hf O Hf O Hf Hf Hf O O Hf O O O O O O Hf O O O O O O O O Hf O O O Hf Hf O O Hf Hf O O O O O Nd Sc Nd O O O Sc", "tags": "0111001010010010101010111001010000101100101101000110011100100100110111011222112211222222211111112221222212221112211111212111122211211221212221111111111111", "positions_angstrom": [[5.513, 0.102, 5.644], [9.916, 0.548, 9.939], [2.338, 7.226, 11.072], [8.313, 8.113, 11.579], [1.048, 9.253, 6.407], [4.401, 6.578, 8.532], [4.336, 3.702, 9.762], [0.268, 1.223, 5.602], [4.594, 0.666, 12.367], [9.171, 1.807, 7.589], [7.974, 6.078, 5.474], [7.851, 6.363, 14.545], [6.774, 4.021, 6.453], [9.333, 6.546, 8.216], [6.976, 1.65, 12.451], [2.059, 8.61, 8.721], [1.932, 9.995, 10.977], [5.366, 3.629, 8.534], [9.4, 6.444, 9.823], [2.837, 3.448, 9.094], [5.088, 7.738, 9.502], [8.251, 4.642, 6.253], [4.097, 5.1, 10.555], [10.276, 6.544, 12.372], [6.039, 7.257, 10.738], [6.03, 10.327, 8.658], [4.247, 4.987, 6.49], [6.272, 0.373, 10.174], [10.263, 1.562, 8.741], [2.49, 8.628, 10.262], [8.074, 7.434, 7.661], [4.642, 2.486, 6.235], [9.298, 1.867, 5.968], [9.106, 3.44, 5.531], [10.415, 0.491, 12.373], [2.879, 0.58, 6.143], [5.683, 1.316, 11.411], [2.77, 5.664, 11.348], [4.71, 0.629, 8.117], [7.489, 8.835, 5.548], [5.545, 6.84, 17.888], [4.408, 0.924, 6.527], [4.097, 8.765, 10.296], [0.643, 2.018, 12.636], [7.22, 0.104, 7.604], [6.827, 7.797, 12.075], [5.75, 8.758, 8.42], [9.016, 5.047, 7.642], [2.831, 7.26, 6.586], [1.634, 2.33, 11.366], [1.319, 1.648, 14.038], [1.318, 0.357, 6.523], [1.547, 7.996, 7.313], [1.534, 3.396, 10.117], [3.132, 5.417, 12.861], [1.472, 4.866, 10.765], [7.268, 7.373, 6.228], [4.265, 6.544, 6.91], [10.494, 8.636, 10.634], [5.257, 3.793, 6.922], [1.049, 0.831, 8.06], [0.256, 7.221, 13.803], [5.643, 7.14, 6.268], [7.098, 10.354, 5.992], [5.025, 2.681, 10.819], [10.486, 9.905, 16.782], [0.276, 7.023, 7.596], [0.287, 10.18, 11.006], [6.968, 6.591, 13.176], [0.204, 3.016, 9.296], [8.124, 0.929, 5.33], [9.648, 7.359, 11.124], [1.805, 9.832, 18.851], [0.252, 1.812, 22.239], [0.253, 7.067, 22.237], [5.505, 2.966, 22.66], [8.674, 1.776, 18.032], [1.955, 8.782, 17.089], [9.006, 8.217, 22.662], [9.003, 9.652, 21.133], [0.11, 0.647, 18.4], [3.447, 4.346, 16.876], [1.997, 8.215, 22.663], [7.252, 7.069, 22.242], [7.252, 0.563, 20.652], [3.752, 0.563, 20.65], [2.003, 4.401, 21.14], [5.503, 8.216, 22.67], [9.003, 5.775, 22.611], [5.604, 1.597, 18.08], [7.327, 9.435, 17.174], [0.335, 7.505, 17.296], [7.207, 0.112, 14.058], [3.868, 5.67, 18.458], [7.194, 0.433, 18.558], [7.434, 4.254, 17.03], [7.256, 3.289, 20.846], [3.752, 5.814, 20.655], [0.256, 5.806, 20.658], [8.61, 6.968, 18.099], [0.254, 3.28, 20.848], [3.752, 7.065, 22.242], [5.5, 0.525, 22.607], [2.001, 9.65, 21.132], [3.91, 9.648, 17.195], [0.252, 8.53, 20.839], [2.005, 5.773, 22.612], [5.504, 4.406, 21.136], [9.082, 9.945, 19.049], [3.995, 0.624, 18.551], [0.59, 8.755, 13.513], [5.502, 9.654, 21.138], [9.006, 4.404, 21.139], [5.53, 8.522, 16.628], [4.548, 7.855, 15.035], [1.877, 4.797, 18.945], [1.76, 3.421, 17.408], [5.531, 9.765, 19.113], [2.001, 2.962, 22.668], [8.982, 4.63, 19.098], [3.753, 3.288, 20.851], [5.72, 10.272, 15.196], [2.318, 1.874, 18.476], [7.159, 5.544, 18.451], [0.044, 4.559, 16.972], [9.001, 0.522, 22.606], [3.753, 8.537, 20.853], [0.252, 0.556, 20.654], [7.199, 7.222, 15.765], [0.339, 2.054, 16.831], [7.251, 5.815, 20.658], [8.248, 1.998, 14.922], [8.985, 8.372, 16.589], [9.003, 2.964, 22.665], [5.501, 5.774, 22.61], [2.965, 7.059, 17.348], [7.253, 1.819, 22.235], [10.413, 5.918, 18.481], [7.252, 8.537, 20.851], [2.001, 0.52, 22.604], [3.752, 1.815, 22.236], [8.934, 3.107, 16.559], [5.455, 4.558, 19.07], [8.767, 9.716, 14.829], [8.134, 4.776, 14.522], [9.941, 3.083, 12.669], [9.35, 7.105, 14.738], [3.463, 5.868, 14.963], [8.158, 3.176, 13.328], [3.777, 9.643, 13.697], [1.374, 6.524, 14.682], [6.351, 9.14, 12.823], [2.119, 9.736, 15.353], [0.353, 10.409, 14.648]]}, "structure_after_r2SCAN": {"cell_angstrom": [10.5, 10.5, 28.0], "elements": "O O O O O O Si O O O O Si O Si O O O O O O Si Si O O O Si O O Si Si O O Si O O O Si Si O O O Si O Si O Si O O O O O Si Si Si O O Si Si O Si O Si O Si O O O Si O O O Si O Hf Hf O O Hf O Hf Hf O O Hf O O Hf O O O O O Hf Hf Hf O O O O O O Hf O Hf O O O Hf O Hf O Hf Hf Hf O O Hf O O O O O O Hf O O O O O O O O Hf O O O Hf Hf O O Hf Hf O O O O O Nd Sc Nd O O O Sc", "tags": "0111001010010010101010111001010000101100101101000110011100100100110111011222112211222222211111112221222212221112211111212111122211211221212221111111111111", "positions_angstrom": [[5.513, 0.102, 5.644], [9.98, 0.661, 10.056], [2.353, 7.309, 11.165], [8.152, 8.174, 11.5], [1.048, 9.253, 6.407], [4.401, 6.578, 8.532], [4.309, 3.706, 9.766], [0.268, 1.223, 5.602], [4.527, 0.554, 12.419], [9.171, 1.807, 7.589], [7.974, 6.078, 5.474], [7.532, 6.092, 14.372], [6.774, 4.021, 6.453], [9.333, 6.546, 8.216], [6.85, 1.516, 12.316], [2.059, 8.61, 8.721], [1.965, 9.999, 11.024], [5.366, 3.629, 8.534], [9.359, 6.529, 9.807], [2.837, 3.448, 9.094], [5.076, 7.736, 9.464], [8.251, 4.642, 6.253], [4.016, 5.077, 10.631], [10.118, 6.542, 12.294], [5.996, 7.113, 10.615], [6.03, 10.327, 8.658], [4.247, 4.987, 6.49], [6.2, 0.312, 10.177], [10.263, 1.562, 8.741], [2.507, 8.655, 10.254], [8.074, 7.434, 7.661], [4.642, 2.486, 6.235], [9.298, 1.867, 5.968], [9.106, 3.44, 5.531], [10.717, 0.672, 12.506], [2.879, 0.58, 6.143], [5.528, 1.226, 11.379], [2.587, 5.68, 11.226], [4.71, 0.629, 8.117], [7.489, 8.835, 5.548], [4.857, 6.196, 17.412], [4.408, 0.924, 6.527], [4.106, 8.775, 10.264], [0.617, 2.317, 12.758], [7.22, 0.104, 7.604], [6.7, 7.67, 11.969], [5.75, 8.758, 8.42], [9.016, 5.047, 7.642], [2.831, 7.26, 6.586], [1.604, 2.673, 11.489], [1.11, 2.245, 14.308], [1.318, 0.357, 6.523], [1.547, 7.996, 7.313], [1.493, 3.5, 10.053], [2.49, 5.145, 12.72], [1.351, 5.097, 10.324], [7.268, 7.373, 6.228], [4.265, 6.544, 6.91], [10.428, 8.756, 10.694], [5.257, 3.793, 6.922], [1.049, 0.831, 8.06], [-0.202, 7.316, 13.723], [5.643, 7.14, 6.268], [7.098, 10.354, 5.992], [4.882, 2.598, 10.799], [10.046, 9.313, 16.401], [0.276, 7.023, 7.596], [0.332, 10.268, 11.123], [6.894, 6.364, 12.91], [0.201, 3.024, 9.246], [8.124, 0.929, 5.33], [9.532, 7.474, 11.091], [1.232, 9.272, 18.438], [-0.467, 1.114, 21.758], [-0.466, 6.369, 21.757], [4.786, 2.267, 22.18], [8.04, 1.166, 17.803], [1.35, 8.198, 16.52], [8.287, 7.518, 22.181], [8.284, 8.954, 20.653], [-0.492, 0.051, 17.997], [2.829, 3.831, 16.331], [1.279, 7.516, 22.183], [6.533, 6.37, 21.762], [6.533, -0.135, 20.172], [3.033, -0.136, 20.17], [1.284, 3.703, 20.66], [4.784, 7.518, 22.189], [8.284, 5.076, 22.13], [4.787, 1.063, 17.791], [6.632, 8.95, 16.931], [-0.246, 7.0, 17.216], [6.687, -0.05, 13.957], [3.117, 4.974, 18.012], [6.408, 0.001, 18.144], [6.578, 3.643, 16.599], [6.537, 2.591, 20.365], [3.034, 5.116, 20.175], [-0.463, 5.107, 20.177], [7.992, 6.328, 17.817], [-0.465, 2.582, 20.368], [3.033, 6.367, 21.761], [4.781, -0.173, 22.127], [1.283, 8.952, 20.652], [3.228, 9.023, 16.74], [-0.466, 7.831, 20.358], [1.286, 5.074, 22.131], [4.785, 3.707, 20.656], [8.496, 9.2, 18.503], [3.175, -0.016, 18.104], [-0.202, 8.845, 13.349], [4.783, 8.955, 20.658], [8.287, 3.705, 20.659], [4.956, 7.99, 16.408], [4.103, 7.465, 14.674], [1.201, 4.081, 18.414], [1.11, 2.758, 16.494], [4.803, 9.121, 18.627], [1.282, 2.264, 22.188], [8.314, 3.882, 18.531], [3.034, 2.59, 20.371], [5.165, 10.018, 15.075], [1.612, 1.308, 17.793], [6.427, 4.969, 17.983], [-0.561, 3.984, 16.452], [8.283, -0.176, 22.125], [3.035, 7.838, 20.372], [-0.467, -0.143, 20.174], [6.732, 6.838, 15.56], [-0.449, 1.383, 16.35], [6.533, 5.117, 20.177], [7.803, 1.739, 14.712], [8.389, 8.003, 16.586], [8.284, 2.266, 22.185], [4.782, 5.076, 22.13], [2.335, 6.481, 16.999], [6.534, 1.121, 21.754], [9.82, 5.282, 18.053], [6.533, 7.838, 20.371], [1.282, -0.178, 22.124], [3.033, 1.117, 21.756], [8.26, 2.688, 16.474], [4.752, 3.937, 18.627], [8.11, 9.522, 14.832], [7.791, 4.524, 14.431], [9.744, 3.111, 12.616], [8.988, 6.888, 14.64], [2.945, 5.563, 14.762], [7.914, 3.013, 13.183], [3.475, 9.458, 13.623], [1.068, 6.968, 14.658], [6.018, 8.891, 12.733], [1.611, 9.751, 15.017], [-0.187, 10.412, 14.602]]}, "notes_on_the_results": {"known_limit": "Where our DFT code holds a lanthanide's 4f shell in the core, it uses pslibrary's PAW files with an added f projector. That projector was set by agreement with VASP, so a repeat in VASP isn't wholly independent. "}, "run_times": ["melt and quench of 2 cells with the learned potential PET-MAD, 64 runs (154 atoms): 2,997 to 4,966 s each on 4 vCPUs (AMD EPYC, Intel Xeon).", "r²SCAN relaxation in our DFT code, 128 runs (154 atoms): 98 to 805 s each on 16 vCPUs (AMD EPYC, Intel Xeon).", "HSE06 single point in our DFT code, 4 runs (154 atoms): 372 to 585 s each on 16 vCPUs (AMD EPYC)."]}